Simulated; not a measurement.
{"formula": "C14H11ClN2OS", "space_group": "P-1", "property": "electric field gradients and quadrupole couplings", "method": {"name": "r²SCAN+rVV10", "program": "dft", "known_error": "In our tests on 74 crystals, 83 quadrupole couplings of various elements lay typically 10% from the measured ones, and within 25% four times in five, though small ones can be far off."}, "notes": ["The gradients are for atoms at rest. Vzz is the tensor's principal value of largest size. A coupling is the size of eQVzz/h, for the isotope's tabulated quadrupole moment Q (Stone, IAEA, INDC(NDS)-0833, 2021). A site's number counts its element's sites in the structure's order.", "Our tests had no ²H, and no ¹⁴N in a molecule. Where water or a CH₃, NH₃ or NH₄ group turns, a measured coupling is an average, and can be far smaller.", "The remaining notes are on the crystal's structure and ground state.", "In a crystal of molecules, the gap in r²SCAN+rVV10 was typically 35 to 45% narrower than by G₀W₀ in our tests."], "caution": "Some of these results are doubtful; see the notes after them.", "values": {"sites": {"C1": {"Vzz_1e21_V_per_m2": 2.89, "asymmetry": 0.17}, "C2": {"Vzz_1e21_V_per_m2": 2.98, "asymmetry": 0.13}, "C3": {"Vzz_1e21_V_per_m2": 3.2, "asymmetry": 0.05}, "C4": {"Vzz_1e21_V_per_m2": -2.97, "asymmetry": 0.34}, "C5": {"Vzz_1e21_V_per_m2": 3.4, "asymmetry": 0.78}, "C6": {"Vzz_1e21_V_per_m2": 2.69, "asymmetry": 0.15}, "C7": {"Vzz_1e21_V_per_m2": -3.44, "asymmetry": 0.64}, "C8": {"Vzz_1e21_V_per_m2": 1.97, "asymmetry": 0.8}, "C9": {"Vzz_1e21_V_per_m2": 2.89, "asymmetry": 0.23}, "C10": {"Vzz_1e21_V_per_m2": 3.14, "asymmetry": 0.15}, "C11": {"Vzz_1e21_V_per_m2": 3.22, "asymmetry": 0.14}, "C12": {"Vzz_1e21_V_per_m2": 2.95, "asymmetry": 0.13}, "C13": {"Vzz_1e21_V_per_m2": 2.47, "asymmetry": 0.88}, "C14": {"Vzz_1e21_V_per_m2": 2.8, "asymmetry": 0.19}, "H1": {"Vzz_1e21_V_per_m2": 2.82, "asymmetry": 0.05, "isotope": "2H", "quadrupole_coupling_size_MHz": 0.195, "highest_NQR_line_MHz": 0.149}, "H2": {"Vzz_1e21_V_per_m2": 2.79, "asymmetry": 0.07, "isotope": "2H", "quadrupole_coupling_size_MHz": 0.193, "highest_NQR_line_MHz": 0.148}, "H3": {"Vzz_1e21_V_per_m2": 3.03, "asymmetry": 0.19, "isotope": "2H", "quadrupole_coupling_size_MHz": 0.21, "highest_NQR_line_MHz": 0.167}, "H4": {"Vzz_1e21_V_per_m2": 2.81, "asymmetry": 0.04, "isotope": "2H", "quadrupole_coupling_size_MHz": 0.194, "highest_NQR_line_MHz": 0.148}, "H5": {"Vzz_1e21_V_per_m2": 2.87, "asymmetry": 0.09, "isotope": "2H", "quadrupole_coupling_size_MHz": 0.199, "highest_NQR_line_MHz": 0.153}, "H6": {"Vzz_1e21_V_per_m2": 2.86, "asymmetry": 0.05, "isotope": "2H", "quadrupole_coupling_size_MHz": 0.198, "highest_NQR_line_MHz": 0.151}, "H7": {"Vzz_1e21_V_per_m2": 2.87, "asymmetry": 0.05, "isotope": "2H", "quadrupole_coupling_size_MHz": 0.198, "highest_NQR_line_MHz": 0.151}, "H8": {"Vzz_1e21_V_per_m2": 2.8, "asymmetry": 0.05, "isotope": "2H", "quadrupole_coupling_size_MHz": 0.194, "highest_NQR_line_MHz": 0.148}, "H9": {"Vzz_1e21_V_per_m2": 3.02, "asymmetry": 0.2, "isotope": "2H", "quadrupole_coupling_size_MHz": 0.209, "highest_NQR_line_MHz": 0.167}, "H10": {"Vzz_1e21_V_per_m2": 2.88, "asymmetry": 0.06, "isotope": "2H", "quadrupole_coupling_size_MHz": 0.199, "highest_NQR_line_MHz": 0.152}, "H11": {"Vzz_1e21_V_per_m2": 2.88, "asymmetry": 0.06, "isotope": "2H", "quadrupole_coupling_size_MHz": 0.199, "highest_NQR_line_MHz": 0.152}, "O": {"Vzz_1e21_V_per_m2": -15.2, "asymmetry": 0.13, "isotope": "17O", "quadrupole_coupling_size_MHz": 9.42, "highest_NQR_line_MHz": 2.82}, "N1": {"Vzz_1e21_V_per_m2": -7.0, "asymmetry": 0.45, "isotope": "14N", "quadrupole_coupling_size_MHz": 3.46, "highest_NQR_line_MHz": 2.99}, "N2": {"Vzz_1e21_V_per_m2": -6.66, "asymmetry": 0.48, "isotope": "14N", "quadrupole_coupling_size_MHz": 3.29, "highest_NQR_line_MHz": 2.86}, "S": {"Vzz_1e21_V_per_m2": 20.5, "asymmetry": 0.79, "isotope": "33S", "quadrupole_coupling_size_MHz": 34.4, "highest_NQR_line_MHz": 18.9}, "Cl": {"Vzz_1e21_V_per_m2": 35.3, "asymmetry": 0.1, "Vzz_axis": "towards a neighbouring C", "isotope": "35Cl", "quadrupole_coupling_size_MHz": 69.8, "highest_NQR_line_MHz": 35.0}}}, "structure": {"cell": {"a": 7.467, "b": 8.708, "c": 10.911, "alpha": 82.42, "beta": 70.72, "gamma": 69.78}, "sites": [["C", "2i", 0.0309, 0.3099, 0.0605], ["C", "2i", 0.064, 0.3791, 0.1554], ["C", "2i", 0.0963, 0.5213, 0.7513], ["C", "2i", 0.1641, 0.6566, 0.9412], ["C", "2i", 0.2386, 0.8111, 0.2692], ["C", "2i", 0.2466, 0.0589, 0.3587], ["C", "2i", 0.252, 0.1353, 0.4603], ["C", "2i", 0.2501, 0.8964, 0.3739], ["C", "2i", 0.2589, 0.0536, 0.5777], ["C", "2i", 0.2536, 0.8138, 0.4923], ["C", "2i", 0.2585, 0.8925, 0.5931], ["C", "2i", 0.2914, 0.4903, 0.7531], ["C", "2i", 0.2868, 0.8278, 0.032], ["C", "2i", 0.3262, 0.5569, 0.8485], ["H", "2i", 0.0693, 0.4688, 0.6772], ["H", "2i", 0.1548, 0.2318, 0.9873], ["H", "2i", 0.1429, 0.6754, 0.1378], ["H", "2i", 0.2165, 0.3555, 0.1557], ["H", "2i", 0.2326, 0.1283, 0.2708], ["H", "2i", 0.2514, 0.6889, 0.5044], ["H", "2i", 0.2638, 0.1149, 0.6562], ["H", "2i", 0.264, 0.8289, 0.6848], ["H", "2i", 0.3797, 0.9532, 0.1283], ["H", "2i", 0.4166, 0.414, 0.6795], ["H", "2i", 0.4775, 0.5328, 0.8509], ["O", "2i", 0.1761, 0.6937, 0.2923], ["N", "2i", 0.1947, 0.7172, 0.0451], ["N", "2i", 0.3015, 0.8725, 0.1445], ["S", "2i", 0.3786, 0.9157, 0.8896], ["Cl", "2i", 0.2485, 0.3369, 0.4375]], "relaxed_in": "r²SCAN+rVV10", "starting_structure": "a measured one from the Crystallography Open Database"}, "ground_state": {"method": "r²SCAN+rVV10", "program": "dft", "energy_above_hull_meV_per_atom": 238, "magnetic_order": "none"}, "notes_on_the_results": {"notes": ["By Löwdin's projections, Cl's p orbital along the axis of Vzz holds 1.27 electrons, and the two across it 1.93 each on average. These counts move charge from anions to cations, so they compare only between sites with like neighbours, and to about 0.03 electron. In our tests such counts followed large changes of a gradient, but not always those of about 10%.", "Where the asymmetry is near 1, Vzz's sign and axis say little.", "The remaining notes are on the crystal's structure and ground state.", "Its volume ends 6% smaller than in the measured structure from which it began. The calculation leaves out thermal and zero-point expansion."]}, "run_times": {"this_property": ["r²SCAN+rVV10 single point with electric field gradients (60 atoms, 75 k-points): 36 s on 16 vCPUs (Intel Xeon).", "r²SCAN+rVV10 single point (60 atoms, 75 k-points): 81 s on 16 vCPUs (Intel Xeon).", "Together these used 31 vCPU-minutes."]}}